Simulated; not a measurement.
{"formula": "YRhIr2B2", "space_group": "Cmmm", "property": "plasma frequency and Fermi velocity", "method": {"name": "r²SCAN", "program": "The DFT code and BoltzTraP2 26.3.1", "known_error": "In our tests on 28 metals, its plasma frequencies missed the measured ones by 13% in the median and were mostly too high, most of all in the magnets Fe and FeSn, at 1.7 and 2.6 times the measured."}, "notes": ["BoltzTraP2 interpolated the bands from 2816 irreducible k-points. The sums over the Fermi surface are at 300 K, without spin–orbit coupling. The plasma frequency is Drude's, unscreened. All electrons are taken to have one mean free path λ, which isn't calculated. Correlations that make electrons heavier are left out."], "structure": {"cell": {"a": 5.436, "b": 9.38, "c": 3.123}, "sites": [["Y", "2a", 0, 0, 0], ["Rh", "2c", 0.5, 0, 0.5], ["Ir", "4f", 0.25, 0.25, 0.5], ["B", "4i", 0, 0.3329, 0]], "relaxed_in": "r²SCAN", "starting_structure": "a calculated one, made by putting other elements into a structure from the Materials Project or the Crystallography Open Database and relaxing it with the learned potential PET-OMat"}, "values": {"plasma_frequency_eV": 4.49, "rms_fermi_velocity_1e5_m_per_s": 5.83, "resistivity_times_mean_free_path_1e-16_ohm_m2": 14.9, "lowest_plasma_frequency_eV": 3.02, "highest_plasma_frequency_eV": 6.44, "resistivity_times_mean_free_path_along_best_axis_1e-16_ohm_m2": 7.68, "resistivity_times_mean_free_path_along_worst_axis_1e-16_ohm_m2": 30.5}, "ground_state": {"method": "r²SCAN", "program": "dft", "energy_above_hull_meV_per_atom": 18, "magnetic_order": "none"}, "notes_on_the_results": {"notes": ["The plasma frequency is 6.44 eV along c, 3.16 along a and 3.02 along b, with a root mean square of 4.49. On their own k-mesh, these sums have 0.30 states per eV and atom at the Fermi level.", "The resistivity times λ is 7.68 × 10⁻¹⁶ Ω m² along c, 26.2 along a and 30.5 along b, with a harmonic mean of 14.9."]}, "run_times": {"this_property": ["r²SCAN single point with band energies, 4 runs (6 atoms, 540 k-points): from 17 s to 28 s (both of those: bands at 320 k-points) on 4 vCPUs (AMD EPYC), summing to 91 s.", "r²SCAN single point with band energies, 4 runs (6 atoms, 540 k-points): from 10 s (bands at 413 k-points) to 15 s (bands at 1,408 k-points) on 16 vCPUs (AMD EPYC), summing to 52 s.", "BoltzTraP2, band interpolation and Boltzmann transport, 4 runs (6 atoms, 5 bands): from 7 s (168 irreducible k-points) to 46 s (2,816 irreducible k-points) on 4 vCPUs (Intel Xeon), summing to 75 s.", "Together these used 25 vCPU-minutes."]}}